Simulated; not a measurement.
{"series": "Displacing Se, bonded to 3 W, in WSe2 (2H structure)", "what_changes": "the kick's direction (indexed in hexagonal axes)", "about": "These values are gathered from the members' own records, and the series may have further members that aren't given here. A pair of members is compared in the methods that have both. The methods disagree on it if two put it in opposite orders, each by more than any stated margin, and it's otherwise too close to tell if one is within that margin. Signs are counted likewise. A percentage is null where the mean size is within the margin. Agreement between methods doesn't show that they're right.", "quantities": [{"quantity": "the threshold displacement energy for any lasting damage, in eV", "methods_and_checks": ["Molecular dynamics in r²SCAN, in VASP, from rest, in cells of about 140 to 200 atoms. The damage may be among any of the crystal's elements, and not only the struck one. In crystals of this sort these thresholds haven't been checked against measurements. In oxides, the same method's least thresholds for O came out 60% and 72% under two measured ones."], "members": [{"member": "about 3° off [0 0 0 1], 47° from pointing at a bonded neighbour", "note": "The site that is emptied is one of W. This is the bulk crystal, in which the next layer stops an atom that would leave a monolayer.", "r²SCAN": 41.0}, {"member": "about 3° off [0 0 0 −1], 128° from pointing at a bonded neighbour", "note": "The site that is emptied is one of W. This is the bulk crystal, in which the next layer stops an atom that would leave a monolayer.", "r²SCAN": 44.8}, {"member": "about 3° off [1 1 −2 0], 47° from pointing at a bonded neighbour", "note": "This direction was run again in a slightly larger cell of another shape. The first, which other directions use, repeats along the kick after only five Se atoms, and in WSe2 a chain of replacements moved all five. This is the bulk crystal, in which the next layer stops an atom that would leave a monolayer.", "r²SCAN": 28.4}, {"member": "about 3° off [1 0 −1 0], 65° from pointing at a bonded neighbour", "note": "This is the bulk crystal, in which the next layer stops an atom that would leave a monolayer.", "r²SCAN": 49.1}, {"member": "about 3° off the line of one of its bonds, towards that neighbour, 3° from pointing at a bonded neighbour", "note": "The site that is emptied is one of W. This is the bulk crystal, in which the next layer stops an atom that would leave a monolayer.", "r²SCAN": 34.2}, {"member": "about 3° off the line of one of its bonds, away from that neighbour, 98° from pointing at a bonded neighbour", "note": "This is the bulk crystal, in which the next layer stops an atom that would leave a monolayer.", "r²SCAN": 10.4}, {"member": "random direction 1, along [−1 0.24 0.76 0.03], 38° from pointing at a bonded neighbour", "note": "This is the bulk crystal, in which the next layer stops an atom that would leave a monolayer.", "r²SCAN": 26.0}, {"member": "random direction 2, along [−0.18 −0.82 1 0.12], 50° from pointing at a bonded neighbour", "note": "This is the bulk crystal, in which the next layer stops an atom that would leave a monolayer.", "r²SCAN": 49.1}, {"member": "random direction 3, along [0.7 0.3 −1 0.48], 31° from pointing at a bonded neighbour", "note": "This is the bulk crystal, in which the next layer stops an atom that would leave a monolayer.", "r²SCAN": 64.5}, {"member": "random direction 4, along [−0.11 −0.89 1 −0.55], 104° from pointing at a bonded neighbour", "note": "This is the bulk crystal, in which the next layer stops an atom that would leave a monolayer. At 11.9 eV the total energy drifted by -0.4 eV, or 3% of the kick.", "r²SCAN": 11.4}, {"member": "random direction 5, along [−1 0.04 0.96 0.42], 4° from pointing at a bonded neighbour", "note": "The site that is emptied is one of W. This is the bulk crystal, in which the next layer stops an atom that would leave a monolayer.", "r²SCAN": 34.2}, {"member": "random direction 6, along [0.8 −1 0.2 −0.14], 60° from pointing at a bonded neighbour", "note": "This is the bulk crystal, in which the next layer stops an atom that would leave a monolayer. At 15.7 eV the total energy drifted by -0.5 eV, or 3% of the kick.", "r²SCAN": 15.0}]}, {"quantity": "the threshold displacement energy for a vacancy and an interstitial, in eV", "methods_and_checks": ["Molecular dynamics in r²SCAN, in VASP, from rest, in cells of about 140 to 200 atoms. The damage may be among any of the crystal's elements, and not only the struck one. In crystals of this sort these thresholds haven't been checked against measurements. In oxides, the same method's least thresholds for O came out 60% and 72% under two measured ones."], "members": [{"member": "about 3° off [0 0 0 1], 47° from pointing at a bonded neighbour", "note": "The site that is emptied is one of W. This is the bulk crystal, in which the next layer stops an atom that would leave a monolayer.", "r²SCAN": 41.0}, {"member": "about 3° off [0 0 0 −1], 128° from pointing at a bonded neighbour", "note": "The site that is emptied is one of W. This is the bulk crystal, in which the next layer stops an atom that would leave a monolayer.", "r²SCAN": 44.8}, {"member": "about 3° off [1 1 −2 0], 47° from pointing at a bonded neighbour", "note": "This direction was run again in a slightly larger cell of another shape. The first, which other directions use, repeats along the kick after only five Se atoms, and in WSe2 a chain of replacements moved all five. This is the bulk crystal, in which the next layer stops an atom that would leave a monolayer.", "r²SCAN": 28.4}, {"member": "about 3° off [1 0 −1 0], 65° from pointing at a bonded neighbour", "note": "This is the bulk crystal, in which the next layer stops an atom that would leave a monolayer.", "r²SCAN": 49.1}, {"member": "about 3° off the line of one of its bonds, towards that neighbour, 3° from pointing at a bonded neighbour", "note": "The site that is emptied is one of W. This is the bulk crystal, in which the next layer stops an atom that would leave a monolayer.", "r²SCAN": 34.2}, {"member": "about 3° off the line of one of its bonds, away from that neighbour, 98° from pointing at a bonded neighbour", "note": "This is the bulk crystal, in which the next layer stops an atom that would leave a monolayer.", "r²SCAN": 10.4}, {"member": "random direction 1, along [−1 0.24 0.76 0.03], 38° from pointing at a bonded neighbour", "note": "This is the bulk crystal, in which the next layer stops an atom that would leave a monolayer.", "r²SCAN": 26.0}, {"member": "random direction 2, along [−0.18 −0.82 1 0.12], 50° from pointing at a bonded neighbour", "note": "This is the bulk crystal, in which the next layer stops an atom that would leave a monolayer.", "r²SCAN": 49.1}, {"member": "random direction 3, along [0.7 0.3 −1 0.48], 31° from pointing at a bonded neighbour", "note": "This is the bulk crystal, in which the next layer stops an atom that would leave a monolayer.", "r²SCAN": 64.5}, {"member": "random direction 4, along [−0.11 −0.89 1 −0.55], 104° from pointing at a bonded neighbour", "note": "This is the bulk crystal, in which the next layer stops an atom that would leave a monolayer. At 11.9 eV the total energy drifted by -0.4 eV, or 3% of the kick.", "r²SCAN": 11.4}, {"member": "random direction 5, along [−1 0.04 0.96 0.42], 4° from pointing at a bonded neighbour", "note": "The site that is emptied is one of W. This is the bulk crystal, in which the next layer stops an atom that would leave a monolayer.", "r²SCAN": 34.2}, {"member": "random direction 6, along [0.8 −1 0.2 −0.14], 60° from pointing at a bonded neighbour", "note": "This is the bulk crystal, in which the next layer stops an atom that would leave a monolayer. At 15.7 eV the total energy drifted by -0.5 eV, or 3% of the kick.", "r²SCAN": 15.0}]}, {"quantity": "the energy stored in the relaxed damage that the weakest damaging kick leaves, in eV", "methods_and_checks": ["Single points in VASP, without spin, on the damage that r²SCAN's molecular dynamics left, relaxed in r²SCAN. The members' damage may be of different kinds. These energies haven't been checked against measurements."], "members": [{"member": "about 3° off [0 0 0 1], 47° from pointing at a bonded neighbour", "note": "The site that is emptied is one of W. This is the bulk crystal, in which the next layer stops an atom that would leave a monolayer.", "r²SCAN": 8.15, "PBEsol": 7.94, "RPBE": 8.1, "HSE06": 8.96}, {"member": "about 3° off [0 0 0 −1], 128° from pointing at a bonded neighbour", "note": "The site that is emptied is one of W. This is the bulk crystal, in which the next layer stops an atom that would leave a monolayer.", "r²SCAN": 8.13, "PBEsol": 7.92, "RPBE": 8.09, "HSE06": 8.94}, {"member": "about 3° off [1 1 −2 0], 47° from pointing at a bonded neighbour", "note": "This direction was run again in a slightly larger cell of another shape. The first, which other directions use, repeats along the kick after only five Se atoms, and in WSe2 a chain of replacements moved all five. This is the bulk crystal, in which the next layer stops an atom that would leave a monolayer.", "r²SCAN": 6.82, "PBEsol": 6.25, "RPBE": 6.64, "HSE06": 6.86}, {"member": "about 3° off [1 0 −1 0], 65° from pointing at a bonded neighbour", "note": "This is the bulk crystal, in which the next layer stops an atom that would leave a monolayer.", "r²SCAN": 7.64, "PBEsol": 7.03, "RPBE": 7.36, "HSE06": 7.64}, {"member": "about 3° off the line of one of its bonds, towards that neighbour, 3° from pointing at a bonded neighbour", "note": "The site that is emptied is one of W. This is the bulk crystal, in which the next layer stops an atom that would leave a monolayer.", "r²SCAN": 9.05, "PBEsol": 8.7, "RPBE": 9.01, "HSE06": 9.62}, {"member": "about 3° off the line of one of its bonds, away from that neighbour, 98° from pointing at a bonded neighbour", "note": "This is the bulk crystal, in which the next layer stops an atom that would leave a monolayer.", "r²SCAN": 6.85, "PBEsol": 6.26, "RPBE": 6.66, "HSE06": 6.88}, {"member": "random direction 1, along [−1 0.24 0.76 0.03], 38° from pointing at a bonded neighbour", "note": "This is the bulk crystal, in which the next layer stops an atom that would leave a monolayer.", "r²SCAN": 6.87, "PBEsol": 6.27, "RPBE": 6.68, "HSE06": 6.91}, {"member": "random direction 2, along [−0.18 −0.82 1 0.12], 50° from pointing at a bonded neighbour", "note": "This is the bulk crystal, in which the next layer stops an atom that would leave a monolayer.", "r²SCAN": 6.88, "PBEsol": 6.29, "RPBE": 6.7, "HSE06": 6.91}, {"member": "random direction 3, along [0.7 0.3 −1 0.48], 31° from pointing at a bonded neighbour", "note": "This is the bulk crystal, in which the next layer stops an atom that would leave a monolayer.", "r²SCAN": 6.84, "PBEsol": 6.25, "RPBE": 6.66, "HSE06": 6.89}, {"member": "random direction 4, along [−0.11 −0.89 1 −0.55], 104° from pointing at a bonded neighbour", "note": "This is the bulk crystal, in which the next layer stops an atom that would leave a monolayer. At 11.9 eV the total energy drifted by -0.4 eV, or 3% of the kick.", "r²SCAN": 6.83, "PBEsol": 6.24, "RPBE": 6.65, "HSE06": 6.87}, {"member": "random direction 5, along [−1 0.04 0.96 0.42], 4° from pointing at a bonded neighbour", "note": "The site that is emptied is one of W. This is the bulk crystal, in which the next layer stops an atom that would leave a monolayer.", "r²SCAN": 9.05, "PBEsol": 8.7, "RPBE": 9.01, "HSE06": 9.62}, {"member": "random direction 6, along [0.8 −1 0.2 −0.14], 60° from pointing at a bonded neighbour", "note": "This is the bulk crystal, in which the next layer stops an atom that would leave a monolayer. At 15.7 eV the total energy drifted by -0.5 eV, or 3% of the kick.", "r²SCAN": 6.76, "PBEsol": 6.18, "RPBE": 6.58, "HSE06": 6.81}], "agreement": {"margin": 0.2, "all methods": {"on_each_member's_sign": {"agree": 12, "disagree": 0}, "on_each_pair's_order": {"agree": 43, "disagree": 0, "too_close_to_tell": 23}}, "PBEsol against r²SCAN": {"on_each_member's_sign": {"agree": 12, "disagree": 0}, "on_each_pair's_order": {"agree": 43, "disagree": 0, "too_close_to_tell": 23}, "mean_difference": -0.487, "mean_absolute_difference_as_percent_of_the_mean_size": 6.5, "mean_absolute_difference_in_changes_between_members_as_percent_of_their_mean_size": 17.1}, "RPBE against r²SCAN": {"on_each_member's_sign": {"agree": 12, "disagree": 0}, "on_each_pair's_order": {"agree": 43, "disagree": 0, "too_close_to_tell": 23}, "mean_difference": -0.144, "mean_absolute_difference_as_percent_of_the_mean_size": 1.9, "mean_absolute_difference_in_changes_between_members_as_percent_of_their_mean_size": 9.0}, "HSE06 against r²SCAN": {"on_each_member's_sign": {"agree": 12, "disagree": 0}, "on_each_pair's_order": {"agree": 43, "disagree": 0, "too_close_to_tell": 23}, "mean_difference": 0.253, "mean_absolute_difference_as_percent_of_the_mean_size": 3.4, "mean_absolute_difference_in_changes_between_members_as_percent_of_their_mean_size": 35.4}}}]}